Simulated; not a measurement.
{"formula": "AgZn6Al3", "space_group": "P-3m1", "property": "relaxed structure and formation energy", "method": {"name": "r²SCAN", "program": "dft", "known_error": "On alloys and other crystals with few anions or none in our tests, it missed measured formation enthalpies by 0.05 eV per atom and volumes by 1.5% on average. Its competing phases and elements may have used any of our builds. Put on one zero, their energies agreed within 0.13 meV per atom in nine of ten, but about one magnetic run in fifty ended in another state."}, "notes": ["A learned potential took the relaxation's first steps, and DFT finished it. No distortion of lower symmetry was looked for, except any that an order of spins or orbitals brings, so the crystal may be unstable against one.", "The hull is built from a list of measured and predicted phases of these elements, in the same method. Most of those were relaxed by a learned potential and then loosely by DFT, which in a few left the potential's cell as it was.", "In our tests the cohesive energies of 22 transition metals missed by 0.4 eV per atom on average, and a compound carries its elements' errors in proportion.", "The states at the Fermi level are averaged over about 0.1 eV.", "A label such as Zn1 counts that element's sites, in the structure's order.", "The formation energy is relative to fcc Ag, hcp Zn and fcc Al.", "Our list of phases has no other structure of this formula, so none was compared."], "structure": {"cell": {"a": 2.848, "c": 21.595}, "sites": [["Ag", "1a", 0, 0, 0], ["Zn", "2d", "1/3", "2/3", 0.1016], ["Zn", "2d", "1/3", "2/3", 0.3993], ["Zn", "2d", "1/3", "2/3", 0.6977], ["Al", "1b", 0, 0, 0.5], ["Al", "2c", 0, 0, 0.2015]], "relaxed_in": "r²SCAN", "before_relaxation": {"source": "a calculated one from the Alexandria database", "space_group": "P-3m1", "cell": {"a": 2.843, "c": 22.644}, "sites": [["Ag", "1a", 0, 0, 0], ["Zn", "2d", "1/3", "2/3", 0.1015], ["Zn", "2d", "1/3", "2/3", 0.3997], ["Zn", "2d", "1/3", "2/3", 0.6998], ["Al", "1b", 0, 0, 0.5], ["Al", "2c", 0, 0, 0.2004]]}}, "values": {"formation_energy_eV_per_atom": 0.011, "energy_above_hull_meV_per_atom": 30, "cohesive_energy_eV_per_atom": 2.24, "band_gap_eV": 0.0, "states_at_fermi_level_per_eV_per_atom": 0.25, "unenhanced_sommerfeld_coefficient_mJ_per_K2_per_mol_of_atoms": 0.6, "density_g_per_cm3": 6.36, "volume_Å3_per_atom": 15.17, "magnetic_order": "none", "dimensions_of_bonding": 3, "is_polar": false, "nearest_neighbours_Å": {"Zn–Zn": 2.66, "Zn–Al": 2.71, "Ag–Zn": 2.74}, "neighbours": {"Ag": "6 Zn at 2.74 Å and 6 Ag at 2.85 Å [cuboctahedron]", "Zn1": "3 Al at 2.71 Å, 3 Ag at 2.74 Å and 6 Zn at 2.85 Å [anticuboctahedron]", "Zn2": "9 Zn (3 at 2.66 and 6 at 2.85 Å) and 3 Al at 2.73 Å [cuboctahedron]", "Zn3": "9 Zn (3 at 2.66 and 6 at 2.85 Å) and 3 Al at 2.73 Å [cuboctahedron]", "Al1": "6 Zn at 2.73 Å and 6 Al at 2.85 Å [cuboctahedron]", "Al2": "6 Zn (3 at 2.71 and 3 at 2.73 Å) and 6 Al at 2.85 Å [cuboctahedron]"}, "lowest_mixture_of_other_formulas": [{"formula": "AgZn5", "space_group": "P-62m", "share_of_atoms": 0.6, "formation_energy_eV_per_atom": -0.032, "structure_is_from": "OQMD"}, {"formula": "Al", "share_of_atoms": 0.3}, {"formula": "Zn", "share_of_atoms": 0.1}], "energy_above_that_mixture_meV_per_atom": 30}, "notes_on_the_results": {"notes": ["No lower state came from starting with parallel spins."]}, "run_times": {"relaxation_and_ground_state": ["The learned potential PET-MAD, first guess at the structure, which DFT may not use (10 atoms): 15 s on 4 vCPUs (AMD EPYC).", "r²SCAN single point, 5 runs (10 atoms): from 11 s (294 k-points, light settings) to 18 s (867 k-points) on 4 vCPUs (AMD EPYC), summing to 75 s.", "r²SCAN relaxation, 2 runs (10 atoms): 12 s (338 k-points, 8 steps) and 14 s (867 k-points, 7 steps) on 16 vCPUs (AMD EPYC).", "r²SCAN single point with band energies (10 atoms, 392 k-points, bands at 172 k-points): 9 s on 16 vCPUs (AMD EPYC).", "Together these used 15 vCPU-minutes."]}}